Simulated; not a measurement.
{"formula": "TaICl3", "space_group": "Immm", "property": "effective masses", "method": {"name": "r²SCAN+rVV10 without spin–orbit coupling or phonons, as the bare bands' conductivity masses, averaged over each edge's carriers at 300 K", "program": "The DFT code and BoltzTraP2 26.3.1"}, "notes": ["A carrier's mass is the harmonic mean over directions.", "The distance to the next band is the least at one k-point, among the states within 0.1 eV of the edge.", "Spin–orbit coupling on its heavy atoms can change the masses markedly.", "Values are capped at 50 mₑ. A heavier mass is only rough, and the interpolation's noise can make it far too light.", "Coordinates of k are in the reciprocal axes of the conventional cell.", "The remaining notes are on the crystal's structure and ground state.", "The gap of a halide in r²SCAN+rVV10 is typically 25 to 35% too narrow, by our tests."], "caution": "Some of these results are doubtful; see the notes after them.", "values": {"electron_mass_mₑ": 3.0, "electron_masses_by_direction_mₑ": {"along c": 2.7, "along b": 3.2, "along a": 3.3}, "electron_density_of_states_mass_mₑ": 4.4, "effective_density_of_conduction_states_at_300_K_per_cm3": 2.3e+20, "conduction_bottom_at": "near k = (0, 0.19, 0)", "distance_to_the_next_conduction_band_eV": 0.41, "hole_mass_mₑ": 10, "hole_masses_by_direction_mₑ": {"along a": 4.2, "along c": 30, "along b": "over 50"}, "hole_density_of_states_mass_mₑ": 21, "effective_density_of_valence_states_at_300_K_per_cm3": 2.4e+21, "valence_top_at": "near k = (0.15, 0, 0.38)", "distance_to_the_next_valence_band_eV": 0.31}, "structure": {"cell": {"a": 7.156, "b": 8.07, "c": 9.682}, "sites": [["Ta", "4e", 0.2943, 0, 0], ["I", "4i", 0, 0, 0.2035], ["Cl", "4j", 0.5, 0, 0.2], ["Cl", "8n", 0.2624, 0.2843, 0]], "relaxed_in": "r²SCAN+rVV10", "starting_structure": "a calculated one, made by putting other elements into a structure from the Materials Project or the Crystallography Open Database and relaxing it with the learned potential PET-OMat"}, "ground_state": {"method": "r²SCAN+rVV10", "program": "dft", "energy_above_hull_meV_per_atom": 17, "magnetic_order": "none"}, "notes_on_the_results": {"notes": ["The valence band comes within 0.02 eV of its top at a point near k = (0, 0.19, 0) too.", "Holes, whose edge lies at a point near k = (0.15, 0, 0.38): 4.15 mₑ along a, 29.9 along c and 83 along b, with a harmonic mean of 10.5. Their band comes within 0.02 eV of that edge at a point near k = (0, 0.19, 0), where the gap counts as direct. Their density-of-states mass, with all bands and valleys, is 21.0 mₑ. At the edge's own wavevector, the next band lies 0.56 eV lower. Among the states within 0.1 eV of the edge, that vertical distance falls to about 0.31 eV.", "With spin–orbit coupling the valence top is at Γ, so the holes' masses may differ from these."], "on_the_method": {"known_error": "We have no test on bands as narrow as its electrons' and holes', whose masses depend strongly on the functional, and whose real carriers often hop as small polarons."}}, "run_times": {"this_property": ["r²SCAN+rVV10 single point with band energies, 2 runs (10 atoms, 45 k-points): 7 s (bands at 2 k-points) and 11 s (bands at 38 k-points) on 4 vCPUs (AMD EPYC).", "r²SCAN+rVV10 single point with band energies, 4 runs (10 atoms, 45 k-points): from 6 s (bands at 229 k-points) to 14 s (bands at 320 k-points) on 16 vCPUs, summing to 33 s.", "BoltzTraP2, band interpolation and Boltzmann transport (10 atoms, 5 bands, 318 irreducible k-points): 4 s on 4 vCPUs (Intel Xeon).", "Together these used 10 vCPU-minutes."]}}